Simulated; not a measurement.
{"formula": "NaCu2HgCl6", "space_group": "C2/c", "property": "plasma frequency and Fermi velocity", "method": {"name": "r²SCAN+U+rVV10 (U = 3 eV on Cu)", "program": "The DFT code and BoltzTraP2 26.3.1", "known_error": "In our tests on 28 metals, its plasma frequencies missed the measured ones by 13% in the median and were mostly too high, most of all in the magnets Fe and FeSn, at 1.7 and 2.6 times the measured."}, "notes": ["BoltzTraP2 interpolated the bands from 7578 irreducible k-points. The sums over the Fermi surface are at 300 K, without spin–orbit coupling. The plasma frequency is Drude's, unscreened. All electrons are taken to have one mean free path λ, which isn't calculated. Correlations that make electrons heavier are left out.", "These figures depend on the U, and this method can leave a real Mott insulator metallic.", "These are the figures of the magnetic order that is given, and can change much with that order.", "The remaining notes are on the crystal's structure and ground state.", "r²SCAN+U+rVV10 can choose the wrong magnetic order, or give one to a crystal that really has none."], "caution": "Some of these results are doubtful; see the notes after them.", "values": {"plasma_frequency_eV": 0.53, "rms_fermi_velocity_1e5_m_per_s": 1.09, "resistivity_times_mean_free_path_1e-16_ohm_m2": 210, "lowest_plasma_frequency_eV": 0.14, "highest_plasma_frequency_eV": 0.88, "resistivity_times_mean_free_path_along_best_axis_1e-16_ohm_m2": 78.7, "resistivity_times_mean_free_path_along_worst_axis_1e-16_ohm_m2": null, "spin_polarisation_of_current_percent": -100}, "structure": {"cell": {"a": 12.4, "b": 11.756, "c": 6.621, "beta": 102.19}, "sites": [["Na", "4e", 0, 0.0941, 0.25], ["Cu", "8f", 0.1913, 0.4265, 0.2735], ["Hg", "4e", 0, 0.7344, 0.25], ["Cl", "8f", 0.1213, 0.2608, 0.0933], ["Cl", "8f", 0.1232, 0.0833, 0.6355], ["Cl", "8f", 0.1363, 0.4184, 0.5759]], "relaxed_in": "r²SCAN+U+rVV10 (U = 3 eV on Cu)", "starting_structure": "a calculated one from the Alexandria database"}, "ground_state": {"method": "r²SCAN+U+rVV10", "program": "dft", "energy_above_hull_meV_per_atom": 50, "magnetic_order": "ferromagnetic", "kind_of_order_is_decided_in_this_method": false}, "notes_on_the_results": {"notes": ["The plasma frequency is 0.88 eV along c, 0.23 normal to the bc plane and 0.14 along b, with a root mean square of 0.53.", "The resistivity times λ is 78.7 × 10⁻¹⁶ Ω m² along c, 944 normal to the bc plane and 1900 along b, with a harmonic mean of 210. A product of over 999 isn't given as a value, since it is only rough, and the k-mesh's noise can make it far too low.", "The mean plasma frequency is 0.00 eV for the majority spin and 0.53 eV for the minority spin, which add in squares. In these sums the two spins have 0.00 and 0.21 states per eV and atom. With one relaxation time, the current's spin polarisation is 100%, in favour of the minority spin.", "A plasma frequency under 0.2 eV may be mostly the k-mesh's noise.", "In this method it has few carriers, whose number rests on a slight overlap of the bands, so these figures are only rough.", "The remaining notes are on the crystal's structure and ground state.", "Started from a learned potential's guess instead, DFT relaxes the crystal into another form, with space group P-1 and 23.23 Å³ per atom, which is 6 meV per atom lower, and which the energy above the hull doesn't count.", "The magnetic order is undecided, since the lowest states are too close to rank with confidence.", "The crystal comes out as a metal with its U, which suits insulators: a U favours moments, and an order of charges or orbitals that would open a gap can be missed."]}, "run_times": {"this_property": ["r²SCAN+U+rVV10 single point with band energies, 38 runs (20 atoms, 256 k-points, spin-polarised): from 67 s (bands at 320 k-points) to 5.2 min (bands at 379 k-points) on 16 vCPUs, summing to 1.7 h.", "BoltzTraP2, band interpolation and Boltzmann transport, 5 runs (20 atoms, 5 bands): from 2 s (55 irreducible k-points) to 36 s (2,518 irreducible k-points) on 4 vCPUs (AMD EPYC), summing to 49 s.", "BoltzTraP2, band interpolation and Boltzmann transport (20 atoms, 5 bands, 7,578 irreducible k-points): 2.7 min on 32 vCPUs (AMD EPYC).", "Together these used 29 vCPU-hours."]}}